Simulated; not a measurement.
{"film": "NiSi", "face": "NiSi(111)", "precursor": "NiCp(NO)", "co_reactants": ["SiH3N(CH3)2"], "abbreviations": {"CpH": "cyclopentadiene, C5H6", "Cp": "cyclopentadienyl, C5H5"}, "about": "A calculated cycle of thermal atomic layer deposition (ALD), in growth on one face of the film itself, so it says nothing of nucleation on another material. Its values are calculated, and use a measurement only where they say so. The precursor and the process may never have been tried, and volatility wasn't calculated. * marks an adsorbed species, (g) a gas and (s) a solid. Formulas show which atoms are joined, and no multiple bonds.", "caveat": "In rev-vdW-DF2's tests of this slab with Cl, CO and an adatom, a finer k-mesh than the energies' moved an energy of adsorption by up to 0.01 eV (0.8%), a wider cell (where the site was the same) by 0.009 eV (0.7%), and more held layers by 0.03 eV (2.3%), where the percentages are of those energies' mean size.", "series": ["Thermal ALD on NiSi(111) with SiH3N(CH3)2, in which the metal's precursor changes", "Thermal ALD on NiSi(111) from NiCp(NO), in which the co-reactant changes", "Thermal ALD from NiCp(NO) and SiH3N(CH3)2, in which the film or its face changes"], "conditions": "NiCp(NO) at 10 Pa for 2 s, then SiH3N(CH3)2 at 100 Pa for 10 s, each followed by 5 s in vacuum.", "method": {"slab": "The slab was cut from the crystal at rev-vdW-DF2's lattice (a = 5.156, b = 3.364, c = 5.600 Å), and is 8.2 Å thick, with its lowest 57% of atoms held and Ni and Si outermost. In rev-vdW-DF2 it had the lowest surface energy, by only 1 to 3%, of 39 endings of 9 low-index faces that aren't polar, each in its smallest cell, at chemical potentials midway between those of the film's equilibria with its two neighbouring solids.", "dft": "Plane-wave PAW DFT in our DFT code. Each adsorbed fragment and each step was calculated alone on a slab about 11 to 14 Å wide. Learned potentials proposed poses and paths, and rev-vdW-DF2 gave the structures and the adsorbates' harmonic vibrations. r²SCAN+rVV10, optB88-vdW and RPBE are single points on those. optB88-vdW is close kin to rev-vdW-DF2, so their agreement shows little. RPBE has no dispersion, and can leave a molecule unbound on those structures, which acts as a false barrier to its landing, so its kinetics means little for bulky precursors.", "network": "The steps were listed by rule: the loss of each ligand, the scissions of small fragments, chosen transfers of H and of ligands, and the ways to volatile products. A step outside that list may be faster. A metal complex or silane that any of our cycles doses is taken only in the pose in which it lands, even where a step makes it on the face. Some have a form that is lower by 0.2 to about 2 eV, so such a step can be far too slow. A larger ligand breaks down only by the one or two routes that a rough search with the learned potential PET-MAD found easiest, and takes H in one order. That choice matters: for one Ru precursor, adding other cycles' carbon fragments cut the growth 7 to 600 times, and the precursor's own deposition thousands of times.", "rates": "Harmonic transition-state theory, on the adsorbates' own modes less a saddle's lowest, with those under 50 cm⁻¹ raised to that, and ideal gases with their full entropy. There's no tunnelling, and equivalent paths count once. Diffusion and a molecule's landing in its adsorbed state are assumed to have no barrier. An atom joins or leaves a solid, with no barrier, as a bare adatom. On a flat face a lone one usually lies well above the solid, so the last ligand may leave more easily at a real step or island. A metal atom can also do so with one of the face's O, as at a kink, and in a further run with one halogen. Either can give etching, which may or may not be real. Where DFT's layers of a compound film's own elements, or of Al or Zn, gather into islands, atoms also pass straight between those and the solids, which can speed etching as well as growth, though a step's values are a lone adatom's. Other atoms first have to leave theirs.", "simulation": "Our own mean-field rate equations, with 15 sites a nm² and nothing fitted to measurements, ran from the clean face for up to 100 cycles. Residues can go on building up for thousands, so even a growth that isn't marked as still changing may later fall, or stop. By-products never return, one with a metal, Si or B but no C or H leaves no faster than its vapour pressure in that functional allows (where it isn't also a reactant, and the calculated solids and 100 Pa of O2 can make it up; RPBE's is often many powers of ten above the others', and can give false etching), and the face keeps its structure. In a cycle, residues stay on top and block the face, and a solid that their chemical potentials favour is only noted. The precursor was also run by itself, on the steps that all its cycles on this face share, and once more with its metal's carbides, nitrides, oxides and phosphides free to grow and one atomic layer of the film within reach. Any carbon of its own can also become graphite, with no barrier, in a third such run, and in no other. In those three its own O, and its N except on a nitride, are crowded as its other fragments are. No other solid has a surface of its own, so the model can miss the growth of an oxide that ends a real window. The cycles ended sooner only where they repeated exactly, or were very slow to integrate. Any others are marked as still changing if their deposit varied by over 5% plus 0.005 atoms a nm² in the last 30, unless they swing. A swing's mean can depend on the time steps. The metal and each calculated compound of the film's two elements can grow, with no barrier to nucleation or to mixing, though a bare metal atom reaches a compound only through its pure solid, and one atomic layer of the earlier film can react in each cycle, or in the whole of a reactant's run by itself. Many windows rest on that depth. Si or B that nothing takes up stays adsorbed, so its dose limits itself by assumption. Bare foreign adatoms that are under 1e-20 a site name no solid, unless the face also holds islands of them, or bare carbon chains.", "crowding": "A fragment's binding weakens as in DFT's layers of it, or of one with the same two or more atoms other than H, and steeply beyond the densest, which a small cell can make too sharp for a large ligand. Any other, and NH3, is raised by the layer's spreading pressure times its van der Waals footprint, and if it's volatile by at most its binding. Any attraction in DFT's layers is left out, unless single atoms gather into islands. A gas with a calculated vapour pressure counts as volatile above 1e-4 Pa, a sharp switch that can itself start or stop the growth. Only this cycle's own layers lend their curves, so another cycle on this face may crowd the same fragment differently. A molecule that may lie on top of the layer takes almost no room, so one that evaporates slowly can pile up past a layer. A metal complex's saddle is raised as its reactants are, and any other by the mean of its two sides. There are no hydrogen bonds between unlike species, so NH3 and H2O are hindered too much. In 5678 of our rev-vdW-DF2 calculations of a fragment or a saddle in a layer of another, made after this rule was chosen, the mean rise was 0.52 eV, and 0.80 eV by this rule, whose mean error was 0.50 eV (77% of the rises' mean size). 40% of those layers were of O, CO, Cl or F, and 75% on pure metals. A full layer can jam, since a step's products need their whole size in it, which can give a false lack of growth. Growth can be very sensitive to those sizes: making one residue 7% smaller cut one cycle's a hundredfold, and giving fragments that differ only in H their own sizes, in place of one, moved some onsets by over 200 K, in several functionals alike. The model also assumes that H crowds only H, that bare metal atoms crowd only each other, that a co-reactant's own O, N, halogen, Si, B, Al or Zn species crowd only each other (but for O beside a halide or oxide precursor), and that all the rest crowd each other. In DFT's layers those groups do crowd each other. The assumption stands in for a real layer's defects and for reactions on top of it, so the groups' amounts can add up to more than a real face holds. One further run has a single group. Where a layer was calculated in two cells, and its lone fragment binds more strongly in the wider one than in the narrower, that gain counts as part of the crowding here, also for the fragments that take its curve, and so isn't in the printed steps."}, "checks_against_measurements": ["This model missed our pass mark against published processes (70% of each outcome right, and temperatures within 50 K, better than guessing their median and 75% in order). So did an earlier version, whose cases guided its changes. It ran at its own doses, on flat faces, and is fitted to no case, but wasn't built blind to any. Growth counted, self-limited or not, at any temperature that the paper tried, unless one foreign solid stayed favoured. The figures are rev-vdW-DF2's. Its new cases are too few for a pass. Of 6 processes that grew the metal, it grew it in 3, but all of those are just old cases with one more dose. In 6 that grew an oxide or a nitride, it grew no metal, but nothing else either. For 7 precursors, its temperatures of decomposition were a mean 219 K from the published ones (42% of the absolute temperature; +162 K with its sign), or 120 K (23%; +40 K) if their carbon can become graphite, against 85 K for guessing their median. Many of the published ones are only upper bounds, and one is disputed. On the old cases, which are no test of the changes, it grew the metal in 19 of the 24 that did (RPBE in 4, and rev-vdW-DF2 in 2 if every adsorbate crowds every other), and wrongly in 3 of the 11 that didn't. It was off by 78 K (16%; +58 K) in 18 lowest reported temperatures of growth, against 47 K for guessing, and by 267 K (50%; +255 K) in 8 of decomposition, or 126 K (24%; +37 K) with graphite, against 86 K. Temperatures outside 50 to 650 °C count as those ends, and without graphite 9 of the 15 precursors didn't decompose below 650 °C. Most of the processes that grew the metal burn the ligands of Ru, Rh or Ir, and none confirms the model's growth from a chloride, or of a silicide or an aluminide.", "Against the tabulated enthalpies of 26 whole reactions of 12 precursors (halides, carbonyls and RuO₄), for each molecule of precursor, the mean absolute error was 1.57 eV (47% of the mean size) in rev-vdW-DF2, 1.59 (47%) in r²SCAN+rVV10, 1.94 (57%) in optB88-vdW and 1.76 (52%) in RPBE. Every one was too far uphill in every method, so the methods' spread doesn't show this error. VASP repeated three of them in all but RPBE, and was a further 0.05 to 0.36 eV uphill (2% to 13% of the error). In rev-vdW-DF2, 93 differences between them of over 0.3 eV (5.1 on average) were 15% off, and 95% had the right sign. So rev-vdW-DF2 missed our pass mark (0.5 eV and 15%). For 3 that burn two precursors' ligands, the mean absolute error was 5.53 eV (8.9% of the mean size) in rev-vdW-DF2, 4.46 (7.1%) in r²SCAN+rVV10, 5.67 (9.1%) in optB88-vdW and 4.88 (7.8%) in RPBE. So rev-vdW-DF2 missed our pass mark (the same).", "Against 15 barriers of small molecules on Ru, Rh, Ir and NiAl, derived from measurements (three are those of functionals that match molecular beams, one of them RPBE), the mean absolute error was 0.41 eV (46% of the mean size) in rev-vdW-DF2, 0.50 (55%) in r²SCAN+rVV10, 0.35 (39%) in optB88-vdW and 0.16 (18%) in RPBE. On average rev-vdW-DF2 put the 7 from the gas 0.56 eV (77%) too low, the 5 splittings on the surface 0.29 eV (31%) too low and the 3 recombinations 0.28 eV (22%) too high. In rev-vdW-DF2, 29 differences between them of over 0.2 eV (0.87 on average) were 58% off, and 86% had the right sign. So rev-vdW-DF2 missed our pass mark (0.2 eV and 25%, with differences under 50% off and 85% right in sign). RPBE met it. Trends between faces are barely tested. No measured case had a halogen, a precursor or a large ligand, or was on Mo or a silicide.", "Against 9 binding energies of H, O and small molecules on Ru, Rh and Ir, derived from measurements, the mean absolute error was 0.33 eV (29% of the mean size) in rev-vdW-DF2, 0.49 (43%) in r²SCAN+rVV10, 0.33 (29%) in optB88-vdW and 0.29 (25%) in RPBE. In rev-vdW-DF2, all of them were too strong. RPBE's error is mostly that of NH₃ and two alkanes, which it binds too weakly or not at all. In rev-vdW-DF2, 7 differences between them of over 0.2 eV (0.61 on average) were 25% off, and 100% had the right sign. So rev-vdW-DF2 missed our pass mark (0.2 eV and 25%, with differences under 50% off and 85% right in sign). Trends between faces are barely tested. No measured case had a halogen, a precursor or a large ligand, or was on Mo or a compound."], "this_network": {"fragments": 90, "steps": {"with a saddle": 139, "with no saddle on their lowest proposed path": 2, "with an estimated top": 1}, "layers": 22}, "how_steps_are_given": "Each functional's list is the reaction energy and the barrier (electronic, in eV), and log10 of the rate constant per second at 200, 300 and 400 °C. All are for the bare face, and count from reactants that lie apart, so crowding changes them. A rate is the constant times each reactant's coverage, and a landing's is for one site at its dose's pressure. The bonds and the prefactor are rev-vdW-DF2's, and the prefactor goes with the electronic barrier at 300 °C. The lists of fastest steps rank only scissions, chosen transfers and desorption, and not additions or most other reverse steps, which may be faster.", "cycle": {"simulation": "rev-vdW-DF2's at 650 °C", "outcome": "self-limited growth, off the film's composition, with solid C favoured", "its mean cycle's balance for each Ni atom, to two figures, without traces but with side reactions, which an endless supply of gas can make huge": "NiCp(NO)(g) + 2 SiH3N(CH3)2(g) → NiSi2(s) + 0.12 CpH(g) + 2 CH3NCH2(g) + 1.5 C2H2(g) + 0.47 HCN(g) + CO(g) + 4.4 H2(g) + 0.26 N2(g)", "route": "One closed route along that cycle's net flows, for one unit of NiSi2. Others run beside it, so its net reaction needn't be the balance.", "net": {"reaction": "NiCp(NO)(g) + 2 SiH3N(CH3)2(g) → NiSi2(s) + 2 CH3NCH2(g) + 3/2 C2H2(g) + HCN(g) + CO(g) + 9/2 H2(g)", "electronic energy, and free energy at 200, 300 and 400 °C with each gas at 1 bar, in eV": {"rev-vdW-DF2": [5.06, -0.32, -1.27, -2.24], "r²SCAN+rVV10": [5.47, 0.09, -0.87, -1.83], "optB88-vdW": [5.07, -0.31, -1.26, -2.23], "RPBE": [4.55, -0.84, -1.79, -2.75]}, "agreement": "The functionals agree on the sign at 300 °C, where they differ by up to 0.92 eV, or 71% of its mean size.", "by_other_methods": {"about": "Enthalpy at 298 K, partly from measurement. The gases and the solid's free atoms are in each method, in Gaussians, with rev-vdW-DF2's vibrations. The atoms condense by their elements' measured enthalpies of sublimation (CRC Handbook, 2000), and a compound forms from its elements in rev-vdW-DF2. It has no spin–orbit coupling, whose lowering of a heavy atom would put deposition further downhill. No rate or simulation uses it. Against the tabulated enthalpies of 12 reductions of gaseous halides and oxides by H₂, the mean absolute error was 0.46 eV (20% of the mean size) in ωB97M-V, 0.55 (23%) in ωB97M(2) and 0.35 (15%) in CCSD(T). So ωB97M-V missed our pass mark (0.5 eV and 15%). On the 26 reactions by which the slabs' methods were checked, the mean absolute error was 0.72 eV (21% of the mean size) in ωB97M-V, 0.85 (25%) in ωB97M(2) and 0.32 (9.4%) in CCSD(T). On the 3 that burn ligands, the mean absolute error was 1.68 eV (2.7% of the mean size) in ωB97M-V, 1.68 (2.7%) in ωB97M(2) and 0.32 (2.1%) in CCSD(T) (on the 1 that gave a value). No scored case had Rh or Ir. The double hybrid ωB97M(2) can break down on Ni and Co complexes: it gives 4.0 eV for Ni(CO)4 → Ni + 4 CO, over twice CCSD(T)'s 1.9. No scored case had Co.", "enthalpy_at_25_°C_eV": {"CCSD(T)": 3.36, "ωB97M-V": 2.59, "ωB97M(2)": 4.23}}}, "doses": [{"dose": "NiCp(NO)", "sum": "NiCp(NO)(g) + 2 Si* → NiSi2(s) + C2H2(g) + HCN(g) + CO(g) + H2(g) + 1/2 C2*", "steps": [{"step": "NiCp(NO)(g) → NiCp(NO)*", "rev-vdW-DF2": [-2.77, 0.0, 3.8, 3.8, 3.7], "r²SCAN+rVV10": [-3.27, 0.0, 3.8, 3.8, 3.7], "optB88-vdW": [-2.86, 0.0, 3.8, 3.8, 3.7], "RPBE": [-1.33, 0.0, 3.8, 3.8, 3.7]}, {"step": "NiCp(NO)* → Ni(Cp)* + NO*", "rev-vdW-DF2": [-0.96, 0.27, 10.0, 10.4, 10.8], "r²SCAN+rVV10": [-1.04, 0.36, 9.0, 9.6, 10.1], "optB88-vdW": [-0.95, 0.28, 9.8, 10.3, 10.7], "RPBE": [-0.72, 0.31, 9.5, 10.1, 10.5], "bonds_at_the_saddle": "Ni–N 2.27 Å", "log10_prefactor": 12.8}, {"step": "Ni(Cp)* → Ni* + (Cp)*", "rev-vdW-DF2": [-0.29, 1.06, 1.6, 3.6, 4.9], "r²SCAN+rVV10": [-0.38, 1.1, 1.3, 3.3, 4.7], "optB88-vdW": [-0.23, 1.04, 1.9, 3.8, 5.2], "RPBE": [-0.02, 1.24, -0.3, 2.0, 3.6], "bonds_at_the_saddle": "Ni–C 2.95 Å", "log10_prefactor": 12.9}, {"step": "(Cp)* → cyclo[CCHCHCHCH]* + H*", "rev-vdW-DF2": [0.35, 1.64, -2.6, 0.2, 2.2], "r²SCAN+rVV10": [0.31, 1.68, -3.1, -0.1, 1.9], "optB88-vdW": [0.28, 1.65, -2.8, 0.1, 2.1], "RPBE": [0.14, 1.78, -4.1, -1.0, 1.1], "bonds_at_the_saddle": "C–H 1.87 Å", "log10_prefactor": 14.6}, {"step": "cyclo[CCHCHCHCH]* → cyclo[CCCHCHCH]* + H*", "rev-vdW-DF2": [-0.51, 0.87, 5.7, 7.0, 7.9], "r²SCAN+rVV10": [-0.6, 0.93, 5.0, 6.5, 7.5], "optB88-vdW": [-0.53, 0.92, 5.1, 6.6, 7.6], "RPBE": [-0.54, 0.88, 5.5, 6.8, 7.8], "bonds_at_the_saddle": "C–H 1.49 Å", "log10_prefactor": 14.6}, {"step": "cyclo[CCCHCHCH]* → CHCHCHCC*", "rev-vdW-DF2": [0.7, 2.16, -9.4, -5.5, -2.7], "r²SCAN+rVV10": [0.67, 2.22, -10.1, -6.0, -3.2], "optB88-vdW": [0.69, 2.11, -8.9, -5.1, -2.4], "RPBE": [0.99, 2.29, -10.8, -6.7, -3.7], "bonds_at_the_saddle": "C–C 2.09 Å", "log10_prefactor": 13.5}, {"step": "CHCHCHCC* → CHCHCH* + C2*", "rev-vdW-DF2": [-0.01, 1.52, -3.0, -0.2, 1.7], "r²SCAN+rVV10": [-0.2, 1.47, -2.4, 0.2, 2.1], "optB88-vdW": [-0.03, 1.54, -3.2, -0.4, 1.6], "RPBE": [-0.01, 1.61, -3.9, -1.0, 1.1], "bonds_at_the_saddle": "C–C 2.18 Å", "log10_prefactor": 13.2}, {"step": "CHCHCH* → C2H2* + CH*", "rev-vdW-DF2": [0.18, 1.6, -3.5, -0.6, 1.4], "r²SCAN+rVV10": [0.06, 1.6, -3.4, -0.6, 1.4], "optB88-vdW": [0.27, 1.67, -4.2, -1.2, 0.9], "RPBE": [0.25, 1.78, -5.3, -2.2, 0.1], "bonds_at_the_saddle": "C–C 2.24 Å", "log10_prefactor": 13.5}, {"step": "C2H2* → C2H2(g)", "rev-vdW-DF2": [2.81, 2.81, -11.8, -6.8, -3.2], "r²SCAN+rVV10": [3.17, 3.17, -15.7, -9.9, -5.9], "optB88-vdW": [2.72, 2.72, -10.8, -5.9, -2.5], "RPBE": [2.24, 2.24, -5.7, -1.7, 1.1], "log10_prefactor": 18.0}, {"step": "C2* → 2 C*", "times": "1/2", "rev-vdW-DF2": [0.35, 1.96, -7.2, -3.6, -1.1], "r²SCAN+rVV10": [0.06, 2.13, -9.0, -5.1, -2.3], "optB88-vdW": [0.35, 1.92, -6.8, -3.3, -0.8], "RPBE": [0.31, 1.99, -7.5, -3.8, -1.3], "bonds_at_the_saddle": "C–C 2.45 Å", "log10_prefactor": 13.6}, {"step": "NO* → N* + O*", "rev-vdW-DF2": [-2.54, 0.16, 11.7, 11.9, 12.1], "r²SCAN+rVV10": [-2.74, 0.22, 11.0, 11.4, 11.7], "optB88-vdW": [-2.61, 0.11, 12.2, 12.3, 12.5], "RPBE": [-2.57, 0.16, 11.6, 11.9, 12.1], "bonds_at_the_saddle": "N–O 1.80 Å", "log10_prefactor": 13.3}, {"step": "CH* → C* + H*", "rev-vdW-DF2": [0.42, 1.76, -4.0, -1.0, 1.2], "r²SCAN+rVV10": [0.24, 1.87, -5.2, -1.9, 0.4], "optB88-vdW": [0.39, 1.78, -4.2, -1.2, 1.0], "RPBE": [0.43, 1.78, -4.2, -1.2, 1.0], "bonds_at_the_saddle": "C–H 1.73 Å", "log10_prefactor": 14.5}, {"step": "C* + N* → CN*", "rev-vdW-DF2": [-0.04, 1.46, -2.2, 0.5, 2.4], "r²SCAN+rVV10": [0.16, 1.75, -5.3, -2.0, 0.2], "optB88-vdW": [0.02, 1.47, -2.3, 0.4, 2.3], "RPBE": [0.02, 1.53, -3.0, -0.2, 1.8], "bonds_at_the_saddle": "C–N 2.06 Å", "log10_prefactor": 13.3}, {"step": "CN* + H* → HCN*", "rev-vdW-DF2": [-0.37, 1.0, 3.0, 4.8, 6.1], "r²SCAN+rVV10": [-0.32, 1.09, 2.1, 4.1, 5.5], "optB88-vdW": [-0.37, 1.05, 2.5, 4.4, 5.8], "RPBE": [-0.4, 1.07, 2.3, 4.3, 5.6], "bonds_at_the_saddle": "C–H 1.97 Å", "log10_prefactor": 13.6}, {"step": "HCN* → HCN(g)", "rev-vdW-DF2": [2.14, 2.14, -4.6, -0.8, 1.9], "r²SCAN+rVV10": [2.41, 2.41, -7.6, -3.2, -0.1], "optB88-vdW": [2.06, 2.06, -3.8, -0.1, 2.5], "RPBE": [1.33, 1.33, 3.9, 6.3, 7.9], "log10_prefactor": 18.0}, {"step": "C* + O* → CO*", "rev-vdW-DF2": [1.06, 2.01, -8.1, -4.3, -1.7], "r²SCAN+rVV10": [1.48, 2.35, -11.7, -7.3, -4.3], "optB88-vdW": [1.08, 2.03, -8.2, -4.5, -1.8], "RPBE": [0.68, 2.07, -8.6, -4.8, -2.1], "bonds_at_the_saddle": "C–O 2.00 Å", "log10_prefactor": 13.4}, {"step": "CO* → CO(g)", "rev-vdW-DF2": [1.01, 1.01, 5.8, 7.6, 8.7], "r²SCAN+rVV10": [1.08, 1.08, 5.2, 7.0, 8.3], "optB88-vdW": [0.98, 0.98, 6.2, 7.8, 9.0], "RPBE": [0.68, 0.68, 9.4, 10.5, 11.2], "log10_prefactor": 16.5}, {"step": "2 H* → H2*", "rev-vdW-DF2": [1.15, 1.33, -0.4, 2.0, 3.7], "r²SCAN+rVV10": [1.43, 1.52, -2.3, 0.4, 2.3], "optB88-vdW": [1.15, 1.39, -1.0, 1.5, 3.2], "RPBE": [1.08, 1.35, -0.6, 1.8, 3.5], "bonds_at_the_saddle": "H–H 0.88 Å", "log10_prefactor": 13.7}, {"step": "H2* → H2(g)", "rev-vdW-DF2": [0.07, 0.07, 10.9, 10.9, 10.8], "r²SCAN+rVV10": [0.06, 0.06, 11.0, 11.0, 10.9], "optB88-vdW": [0.08, 0.08, 10.7, 10.7, 10.7], "RPBE": [-0.02, 0.0, 11.8, 11.6, 11.4], "log10_prefactor": 11.5}, {"step": "Ni* → Ni(s)", "reaction_energy_eV": {"rev-vdW-DF2": 0.51, "r²SCAN+rVV10": 0.51, "optB88-vdW": 0.49, "RPBE": 0.59}}, {"step": "1/2 Ni(s) + Si* → 1/2 NiSi2(s)", "times": "2", "reaction_energy_eV": {"rev-vdW-DF2": -0.02, "r²SCAN+rVV10": 0.07, "optB88-vdW": -0.04, "RPBE": 0.0}}]}, {"dose": "SiH3N(CH3)2", "sum": "2 SiH3N(CH3)2(g) + 1/2 C2* → 2 CH3NCH2(g) + 1/2 C2H2(g) + 7/2 H2(g) + 2 Si*", "steps": [{"step": "SiH3N(CH3)2(g) → SiH3N(CH3)2*", "times": "2", "rev-vdW-DF2": [-1.21, 0.0, 5.0, 4.9, 4.9], "r²SCAN+rVV10": [-1.4, 0.0, 5.0, 4.9, 4.9], "optB88-vdW": [-1.24, 0.0, 5.0, 4.9, 4.9], "RPBE": [-0.09, 0.0, -0.3, -0.1, 0.0]}, {"step": "SiH3N(CH3)2* → SiH2N(CH3)2* + H*", "times": "2", "rev-vdW-DF2": [-1.13, 0.08, 11.5, 11.6, 11.7], "r²SCAN+rVV10": [-1.3, 0.06, 11.7, 11.7, 11.8], "optB88-vdW": [-1.07, 0.13, 11.0, 11.2, 11.3], "RPBE": [-1.14, 0.12, 11.1, 11.3, 11.4], "bonds_at_the_saddle": "Si–H 1.51 Å", "log10_prefactor": 12.3}, {"step": "SiH2N(CH3)2* → SiHN(CH3)2* + H*", "times": "2", "rev-vdW-DF2": [-0.47, 0.66, 6.2, 7.3, 8.1], "r²SCAN+rVV10": [-0.66, 0.54, 7.4, 8.3, 8.9], "optB88-vdW": [-0.39, 0.77, 5.0, 6.3, 7.3], "RPBE": [-0.4, 0.74, 5.3, 6.6, 7.5], "bonds_at_the_saddle": "Si–H 2.11 Å", "log10_prefactor": 13.1}, {"step": "SiHN(CH3)2* → SiN(CH3)2* + H*", "times": "2", "rev-vdW-DF2": [-0.34, 0.65, 7.0, 8.1, 8.9], "r²SCAN+rVV10": [-0.48, 0.64, 7.1, 8.2, 9.0], "optB88-vdW": [-0.24, 0.78, 5.7, 7.0, 8.0], "RPBE": [-0.44, 0.62, 7.3, 8.4, 9.2], "bonds_at_the_saddle": "Si–H 2.09 Å", "log10_prefactor": 13.9}, {"step": "SiN(CH3)2* → N(CH3)2* + Si*", "times": "2", "rev-vdW-DF2": [-0.32, 0.31, 10.5, 11.0, 11.4], "r²SCAN+rVV10": [-0.28, 0.52, 8.2, 9.1, 9.8], "optB88-vdW": [-0.43, 0.15, 12.2, 12.4, 12.6], "RPBE": [-0.48, 0.34, 10.2, 10.8, 11.2], "bonds_at_the_saddle": "N–Si 2.76 Å", "log10_prefactor": 13.7}, {"step": "N(CH3)2* → CH3NCH2* + H*", "times": "2", "rev-vdW-DF2": [-0.59, 0.92, 3.7, 5.2, 6.2], "r²SCAN+rVV10": [-0.76, 0.93, 3.5, 5.0, 6.1], "optB88-vdW": [-0.54, 0.95, 3.4, 4.9, 6.0], "RPBE": [-0.34, 1.03, 2.4, 4.1, 5.4], "bonds_at_the_saddle": "C–H 1.77 Å", "log10_prefactor": 13.2}, {"step": "CH3NCH2* → CH3NCH2(g)", "times": "2", "rev-vdW-DF2": [2.44, 2.44, -6.7, -2.4, 0.6], "r²SCAN+rVV10": [2.75, 2.75, -10.1, -5.2, -1.7], "optB88-vdW": [2.41, 2.41, -6.5, -2.2, 0.8], "RPBE": [1.48, 1.48, 3.5, 6.0, 7.8], "log10_prefactor": 19.0}, {"step": "C2* + H* → CHC*", "times": "1/2", "rev-vdW-DF2": [0.03, 1.0, 3.3, 5.1, 6.3], "r²SCAN+rVV10": [0.16, 1.08, 2.5, 4.4, 5.8], "optB88-vdW": [0.06, 1.07, 2.5, 4.5, 5.8], "RPBE": [-0.04, 1.09, 2.3, 4.3, 5.7], "bonds_at_the_saddle": "C–H 1.85 Å", "log10_prefactor": 13.9}, {"step": "CHC* + H* → C2H2*", "times": "1/2", "rev-vdW-DF2": [-0.7, 1.15, 1.6, 3.6, 5.1], "r²SCAN+rVV10": [-0.73, 1.25, 0.6, 2.8, 4.4], "optB88-vdW": [-0.7, 1.21, 1.0, 3.2, 4.7], "RPBE": [-0.82, 1.25, 0.6, 2.8, 4.3], "bonds_at_the_saddle": "C–H 1.88 Å", "log10_prefactor": 13.8}, {"step": "C2H2* → C2H2(g)", "times": "1/2", "values": "as above"}, {"step": "2 H* → H2*", "times": "7/2", "values": "as above"}, {"step": "H2* → H2(g)", "times": "7/2", "values": "as above"}]}]}, "competing_reactions": {"fastest_steps_of_each_reactant_and_ligand": {"NiCp(NO)*": [{"step": "NiCp(NO)* → Ni(Cp)* + NO*", "values": "as above"}, {"step": "NiCp(NO)* → Ni(NO)* + (Cp)*", "note": "Its top is the highest of several saddles.", "rev-vdW-DF2": [-0.54, 1.15, 0.8, 2.9, 4.3], "r²SCAN+rVV10": [-0.52, 1.25, -0.2, 2.0, 3.6], "optB88-vdW": [-0.38, 1.18, 0.5, 2.6, 4.1], "RPBE": [-0.55, 1.53, -3.2, -0.4, 1.5], "bonds_at_the_saddle": "Ni–C 2.55 Å", "log10_prefactor": 13.0}, {"step": "NiCp(NO)* → Ni(cyclo[CCHCHCHCH])(NO)* + H*", "rev-vdW-DF2": [-0.09, 1.66, -3.0, -0.2, 1.8], "r²SCAN+rVV10": [-0.23, 1.68, -3.2, -0.4, 1.6], "optB88-vdW": [-0.08, 1.76, -4.0, -1.1, 1.0], "RPBE": [0.14, 1.93, -5.8, -2.5, -0.2], "bonds_at_the_saddle": "C–H 1.59 Å", "log10_prefactor": 14.4}, {"step": "NiCp(NO)* → NiCp(NO)(g)", "rev-vdW-DF2": [2.77, 2.77, -11.4, -6.4, -2.9], "r²SCAN+rVV10": [3.27, 3.27, -16.7, -10.8, -6.6], "optB88-vdW": [2.86, 2.86, -12.4, -7.2, -3.6], "RPBE": [1.33, 1.33, 3.9, 6.3, 7.9], "log10_prefactor": 17.9}], "SiH3N(CH3)2*": [{"step": "SiH3N(CH3)2* → N(CH3)2* + SiH3*", "rev-vdW-DF2": [-0.63, 0.0, 13.0, 13.1, 13.1], "r²SCAN+rVV10": [-0.68, 0.0, 13.0, 13.1, 13.1], "optB88-vdW": [-0.67, 0.0, 13.0, 13.1, 13.1], "RPBE": [-0.93, 0.0, 13.0, 13.1, 13.1], "bonds_at_the_saddle": "N–Si 2.69 Å", "log10_prefactor": 13.1}, {"step": "SiH3N(CH3)2* → SiH2N(CH3)2* + H*", "values": "as above"}, {"step": "SiH3N(CH3)2* → SiH3N(CH3)2(g)", "rev-vdW-DF2": [1.21, 1.21, 6.2, 8.2, 9.6], "r²SCAN+rVV10": [1.4, 1.4, 4.3, 6.6, 8.3], "optB88-vdW": [1.24, 1.24, 6.0, 8.0, 9.5], "RPBE": [0.09, 0.09, 13.0, 13.1, 13.1], "log10_prefactor": 18.9}], "(Cp)*": [{"step": "(Cp)* → cyclo[CCHCHCHCH]* + H*", "values": "as above"}, {"step": "(Cp)* → CHCHCHCHCH*", "rev-vdW-DF2": [0.45, 1.62, -3.4, -0.5, 1.6], "r²SCAN+rVV10": [0.36, 1.63, -3.6, -0.6, 1.5], "optB88-vdW": [0.39, 1.65, -3.7, -0.7, 1.4], "RPBE": [0.47, 1.68, -4.0, -1.0, 1.1], "bonds_at_the_saddle": "C–C 2.28 Å", "log10_prefactor": 13.8}], "NO*": [{"step": "NO* → N* + O*", "values": "as above"}, {"step": "NO* → NO(g)", "rev-vdW-DF2": [2.82, 2.82, -12.1, -7.0, -3.4], "r²SCAN+rVV10": [2.98, 2.98, -13.9, -8.5, -4.7], "optB88-vdW": [2.85, 2.85, -12.4, -7.2, -3.6], "RPBE": [1.91, 1.91, -2.4, 1.0, 3.4], "log10_prefactor": 17.8}]}, "the_precursor_alone": {"about": "One dose and purge of the precursor on the clean face at 400 °C, in rev-vdW-DF2's simulation.", "gases_given_off_less_taken_up_per_nm2": {"NiCp(NO)(g)": -7.1, "N2(g)": 3.4, "CpH(g)": 2.5, "H2(g)": 0.68, "C2H2(g)": 0.14}, "left_on_each_nm2": {"O*": 7.1, "Ni*": 2.7, "cyclo[CH(Si)CHCHCHCH]*": 2.5, "cyclo[CCCHCHCH]*": 1.9, "N*": 0.23, "CHCHCH*": 0.14}, "one_of_its_routes": "NiCp(NO)(g) → Ni* + 2/3 CpH(g) + 1/3 cyclo[CCCHCHCH]* + 1/2 N2(g) + O*", "steps": [{"step": "NiCp(NO)(g) → NiCp(NO)*", "values": "as above"}, {"step": "NiCp(NO)* → Ni(Cp)* + NO*", "values": "as above"}, {"step": "Ni(Cp)* → Ni* + (Cp)*", "times": "2/3", "values": "as above"}, {"step": "Ni(Cp)* → Ni(cyclo[CCHCHCHCH])* + H*", "times": "1/3", "rev-vdW-DF2": [-0.15, 1.59, -2.7, -0.2, 1.7], "r²SCAN+rVV10": [-0.31, 1.61, -3.0, -0.4, 1.5], "optB88-vdW": [-0.12, 1.62, -3.1, -0.4, 1.4], "RPBE": [-0.04, 1.89, -6.0, -2.8, -0.6], "bonds_at_the_saddle": "C–H 1.36 Å", "log10_prefactor": 13.8}, {"step": "Ni(cyclo[CCHCHCHCH])* → Ni* + cyclo[CCHCHCHCH]*", "times": "1/3", "rev-vdW-DF2": [0.21, 0.93, 3.7, 5.4, 6.5], "r²SCAN+rVV10": [0.24, 1.13, 1.6, 3.6, 5.0], "optB88-vdW": [0.18, 0.84, 4.7, 6.2, 7.2], "RPBE": [0.15, 0.96, 3.4, 5.1, 6.3], "bonds_at_the_saddle": "Ni–C 2.08 Å", "log10_prefactor": 13.5}, {"step": "cyclo[CCHCHCHCH]* → cyclo[CCCHCHCH]* + H*", "times": "1/3", "values": "as above"}, {"step": "(Cp)* + H* → CpH*", "times": "2/3", "rev-vdW-DF2": [0.35, 1.22, 0.4, 2.6, 4.1], "r²SCAN+rVV10": [0.45, 1.38, -1.3, 1.2, 3.0], "optB88-vdW": [0.37, 1.24, 0.2, 2.4, 4.0], "RPBE": [0.32, 1.19, 0.7, 2.9, 4.4], "bonds_at_the_saddle": "C–H 1.46 Å", "log10_prefactor": 13.3}, {"step": "CpH* → CpH(g)", "times": "2/3", "rev-vdW-DF2": [1.98, 1.98, -1.5, 2.1, 4.6], "r²SCAN+rVV10": [2.3, 2.3, -4.9, -0.7, 2.2], "optB88-vdW": [1.89, 1.89, -0.5, 2.9, 5.2], "RPBE": [0.78, 0.78, 11.3, 12.7, 13.1], "log10_prefactor": 19.5}, {"step": "NO* → N* + O*", "values": "as above"}, {"step": "2 N* → N2*", "times": "1/2", "rev-vdW-DF2": [1.13, 2.21, -10.1, -6.0, -3.1], "r²SCAN+rVV10": [1.26, 2.37, -11.8, -7.4, -4.3], "optB88-vdW": [1.23, 2.24, -10.4, -6.2, -3.3], "RPBE": [1.17, 2.2, -9.9, -5.9, -3.0], "bonds_at_the_saddle": "N–N 2.04 Å", "log10_prefactor": 13.4}, {"step": "N2* → N2(g)", "times": "1/2", "rev-vdW-DF2": [0.29, 0.29, 13.0, 13.1, 13.1], "r²SCAN+rVV10": [0.42, 0.42, 12.9, 13.1, 13.1], "optB88-vdW": [0.25, 0.25, 13.0, 13.1, 13.1], "RPBE": [-0.59, 0.0, 13.0, 13.1, 13.1], "log10_prefactor": 15.6}]}, "by_thermodynamics": {"about": "Each reactant's most favourable overall reaction by itself or with the film, whatever its rate, among the calculated solids and this network's gases, by rev-vdW-DF2's free energy at 300 °C.", "NiCp(NO)": {"reaction": "27/2 NiSi(s) + NiCp(NO)(g) → 29/4 Ni2Si(s) + 1/4 Si3N4(s) + 1/2 SiO2(s) + 5 SiC(s) + 5/2 H2(g)", "electronic energy, and free energy at 200, 300 and 400 °C with each gas at 1 bar, in eV": {"rev-vdW-DF2": [-8.32, -9.11, -9.18, -9.25], "r²SCAN+rVV10": [-9.8, -10.59, -10.66, -10.72], "optB88-vdW": [-8.98, -9.77, -9.84, -9.9], "RPBE": [-5.87, -6.66, -6.74, -6.8]}, "agreement": "The functionals agree on the sign at 300 °C, where they differ by up to 3.92 eV, or 43% of its mean size."}, "SiH3N(CH3)2": {"reaction": "7/2 NiSi(s) + SiH3N(CH3)2(g) → 7/4 Ni2Si(s) + 1/4 Si3N4(s) + 2 SiC(s) + 9/2 H2(g)", "electronic energy, and free energy at 200, 300 and 400 °C with each gas at 1 bar, in eV": {"rev-vdW-DF2": [-1.51, -3.78, -4.11, -4.44], "r²SCAN+rVV10": [-1.75, -4.02, -4.35, -4.69], "optB88-vdW": [-1.69, -3.96, -4.29, -4.62], "RPBE": [-0.45, -2.72, -3.05, -3.38]}, "agreement": "The functionals agree on the sign at 300 °C, where they differ by up to 1.30 eV, or 33% of its mean size."}}, "decomposition_in_the_gas": {"method": "Single points in Gaussian bases in our DFT code, on PBE0-D3(BJ) structures, for the single steps that a search with the learned potential OrbMol-v2 found likeliest. Saddles have transition-state theory's rates, and bonds that break without one a ceiling, from rejoining at every collision. The rates are for 10 Pa of the vapour in 100 Pa of N2, and are forward ones alone, so less is lost where the products rejoin. Surfaces, chains and routes of several steps aren't counted, and can be far faster. Against 5 measured rates of silanes' and aluminium alkyls' eliminations at high pressure, the rates were off by a mean factor of 18.1 in ωB97M-V, 19.8 in PBE0-D3(BJ) and 86.0 in r²SCAN-D4. As free-energy barriers, in ωB97M-V, 8 differences between them of over 0.2 eV (0.68 on average) were 29% off, and 100% had the right sign. So ωB97M-V missed our pass mark (tenfold, with differences under 50% off and 85% right in sign). No transition metal's rate was checked, nor the slowing at low pressure. These rates aren't in the simulation.", "NiCp(NO)": {"fastest_at_400_°C": "NiCp(NO) → NiCp + NO", "doubts": ["Some of these results are doubtful; see the notes after them."], "log10 of a ceiling on the calculated channels' forward rate per second at 200, 300 and 400 °C": {"ωB97M-V": [-5.5, -1.3, 1.3], "PBE0-D3(BJ)": [-10.2, -5.0, -1.4], "r²SCAN-D4": [-22.2, -14.8, -9.7], "ωB97M(2)": [-17.9, -11.3, -6.7], "CCSD(T)": [-17.3, -10.8, -6.3]}, "notes_on_the_results": {"doubts": ["ωB97M-V's energy of NiCp(NO) → NiCp + NO is 108 kJ/mol below CCSD(T)'s 351 (both electronic), so the main value is unsure."]}}, "SiH3N(CH3)2": {"fastest_at_400_°C": "SiH3N(CH3)2 → SiHN(CH3)2 + H2", "log10 of the calculated channels' forward rate per second at 200, 300 and 400 °C": {"ωB97M-V": [-14.8, -9.8, -6.3], "PBE0-D3(BJ)": [-13.4, -8.7, -5.3], "r²SCAN-D4": [-12.9, -8.3, -4.9], "ωB97M(2)": [-15.8, -10.6, -7.0], "CCSD(T)": [-15.0, -10.0, -6.5]}}}}, "simulated_growth": {"about": "Simulated every 25 °C. Growth is the metal's atoms a nm² in the last cycle, and counts from 0.15. It's unlimited, as in chemical vapour deposition, if it's over 30 or if a dose of the precursor by itself still deposits over a quarter as much after 200 to 1,900 s of it, on the shared steps, which lack any traps or routes that this cycle's add. That deposit may then still be changing, by tenfold or more. What one reactant deposits otherwise is named at about that share, and etching is a net loss of the metal. Such rates assume an endless supply of gas. Self-limited growth needn't be saturated, since the cycle may clear the residues that stop a reactant by itself. A window is where growth is self-limited, the metal's share of the deposit is within 9 at.% of the film's, the precursor doesn't go on depositing with its residues, and no foreign solid is named. One is named only if it's favoured at the end of every dose (in unlimited growth, of the precursor's), among the elements and the incomplete set of compounds, nearly all binary, that were calculated. The face also has to hold over one atom a nm² of each of its foreign elements, even if only in whole ligands, so a solid may be favoured within a window too. Of several, the one that gains most for each of its atoms is named, though another may be more stable. Where the cycles swing, and no solid passes that test in all of them, one that passes it in over half of them is named. Wherever growth passed those tests as self-limited, up to five cycles were also run with the precursor's dose 100 times as long, and likewise with that of any co-reactant with Al or Zn. The precursor's part of a deposit is its metal, and that co-reactant's is all the rest. Unless that part was then under 4.5 atoms a nm², or under 7.5 times the usual growth, whole runs followed with the dose 10 and 100 times as long, and one that swings gives its mean. A rise from one length to the next is steep if each usual dose's length adds over 0.15 atoms a nm², and over a quarter of the usual growth. Growth doesn't count as self-limited where that part passes 45 atoms a nm² (80 for the precursor on a metal, with a co-reactant of Si or B, or with one of Al or Zn where the precursor alone deposits under 0.15) with or after a steep rise, even if it then levels off. Where the hundredfold dose gave under 45, but over 13.5 and over 22.5 times the usual growth, a dose 1,000 times as long was run too, which counts only if its own rise is steep. All those runs start from the clean face, which a longer dose can poison sooner, so a rise can be missed. The amounts are given up to 400 °C, and not for the further runs. All four functionals put every checked deposition from a halide, a carbonyl or RuO4 too far uphill, by about half of its enthalpy's mean size, so a lack of growth, or etching, may be false even where they agree.", "doubt": "The precursor's carbon has no sink in the model's main runs, so any that stays shuts the face, and limits the growth by assumption. A lack of deposition by the precursor alone, or a window's upper end, is therefore no sign that it's stable. In the other limit, if its carbon can also become graphite with no barrier, which may be too easy, the precursor alone still stops up to 650 °C in rev-vdW-DF2. Other residues, or fragments that don't reach bare C, can still shut the face, so that is no sign of stability either. Near or below the simulated amounts of (Cp)*, N* and O*, DFT's layers rebuild the face or react, so their saturation is unsure, and a real face may go on reacting.", "rev-vdW-DF2": {"outcomes": {"50 to 75 °C": "no growth of NiSi, with solid Si3N4 favoured", "100 °C": "no growth of NiSi, with solid C favoured", "125 to 150 °C": "no growth of NiSi, with solid Si3N4 favoured", "175 to 250 °C": "no growth of NiSi, with solid C favoured", "275 °C": "no growth of NiSi, with solid Si3N4 favoured", "300 to 500 °C": "no growth of NiSi, with solid SiO2 favoured", "525 to 625 °C": "no growth of NiSi, with solid C favoured", "650 °C": "self-limited growth, off the film's composition, with solid C favoured"}, "°C": [100, 150, 200, 250, 300, 350, 400], "Ni in a cycle": [0, 0, 0, 0, 0, 0, 0], "Si in a cycle": [0, 0, 0, 0.0086, 0, 0.007, 0], "Ni from the precursor alone, with no sink for its carbon": [0, 0, 0, 0.013, 0, 0, 0], "Ni from the precursor alone, if its residues can form solids, and its carbon graphite, with no barrier": [0, 0, 0, 0.013, 0, 0, 0], "still_changing_in_the_last_cycle": "50 to 75, 375 and 500 to 525 °C", "earlier_cycles_that_did_grow_where_the_last_doesn't,_if_ten_or_more": {"75 °C": 27, "175 °C": 17, "200 °C": 15}, "where_the_layer_swings_from_cycle_to_cycle_so_that_the_last_ones'_mean_is_given": "600 to 650 °C", "C left in broken ligands by its first dose": [3.5, 14, 14, 16, 18, 19, 23], "at_400_°C_where_the_cycles_give_no_growth": {"left_on_each_nm2": {"Si*": 9.4, "O*": 7.5, "cyclo[CCCHCHCH]*": 2.0, "cyclo[CH(Si)CHCHCHCH]*": 0.76}, "most_limiting_step": "CHCHCH* → C2H2* + CH*, in the dose and purge of SiH3N(CH3)2. Its barrier on the bare face is 1.60 eV. Made ten times faster both ways, it raises the growth a few cycles later from 3.7e-05 to 0.00022, the most of 28 tried that pile up no residue. Over the last 20 of 200 more cycles the mean growth is 5.4e-05 with that haste, and 1.2e-06 without."}}, "r²SCAN+rVV10": {"outcomes": {"50 to 100 °C": "no growth of NiSi, with solid Si3N4 favoured", "125 °C": "no growth of NiSi, with solid C favoured", "150 to 175 °C": "no growth of NiSi, with solid Si3N4 favoured", "200 to 400 °C": "no growth of NiSi, with solid C favoured", "425 to 525 °C": "no growth of NiSi, with solid SiO2 favoured", "550 to 650 °C": "self-limited growth, off the film's composition, with solid C favoured"}, "°C": [100, 150, 200, 250, 300, 350, 400], "Ni in a cycle": [0, 0, 0, 0, 0, 0, 0], "Si in a cycle": [0, 0, 0, 0, 0, 0, 0.0052], "Ni from the precursor alone, with no sink for its carbon": [0, 0, 0, 0, 0.015, 0, 0], "Ni from the precursor alone, if its residues can form solids, and its carbon graphite, with no barrier": [0, 0, 0, 0, 0.015, 0, 0], "still_changing_in_the_last_cycle": "75, 400 and 525 to 575 °C", "earlier_cycles_that_did_grow_where_the_last_doesn't,_if_ten_or_more": {"100 °C": 14, "125 °C": 10}, "where_the_layer_swings_from_cycle_to_cycle_so_that_the_last_ones'_mean_is_given": "650 °C", "C left in broken ligands by its first dose": [1.2, 14, 14, 16, 18, 19, 20], "at_400_°C_where_the_cycles_give_no_growth": {"left_on_each_nm2": {"O*": 8.3, "Si*": 3.1, "cyclo[CH(Si)CHCHCHCH]*": 2.1, "cyclo[CCCHCHCH]*": 1.8}, "most_limiting_step": "The face is still slowly filling with O, of which the doses remove less than they bring."}}, "optB88-vdW": {"outcomes": {"50 to 75 °C": "no growth of NiSi, with solid Si3N4 favoured", "100 °C": "no growth of NiSi, with solid C favoured", "125 to 150 °C": "no growth of NiSi, with solid Si3N4 favoured", "175 to 250 °C": "no growth of NiSi, with solid C favoured", "275 °C": "no growth of NiSi, with solid Si3N4 favoured", "300 to 475 °C": "no growth of NiSi, with solid SiO2 favoured", "500 °C": "self-limited growth, off the film's composition, with solid SiO2 favoured", "525 to 625 °C": "no growth of NiSi, with solid C favoured", "650 °C": "self-limited growth, off the film's composition, with solid C favoured"}, "°C": [100, 150, 200, 250, 300, 350, 400], "Ni in a cycle": [0, 0, 0, 0, 0, 0, 0], "Si in a cycle": [0, 0, 0, 0.011, 0, 0, 0], "Ni from the precursor alone, with no sink for its carbon": [0, 0, 0, 0.015, 0, 0, 0], "Ni from the precursor alone, if its residues can form solids, and its carbon graphite, with no barrier": [0, 0, 0, 0.015, 0, 0, 0], "still_changing_in_the_last_cycle": "50 and 525 °C", "earlier_cycles_that_did_grow_where_the_last_doesn't,_if_ten_or_more": {"75 °C": 17}, "where_the_layer_swings_from_cycle_to_cycle_so_that_the_last_ones'_mean_is_given": "600 to 650 °C", "C left in broken ligands by its first dose": [7.1, 14, 14, 16, 18, 20, 22], "at_400_°C_where_the_cycles_give_no_growth": {"left_on_each_nm2": {"O*": 7.8, "Si*": 6.7, "cyclo[CCCHCHCH]*": 2.0, "cyclo[CH(Si)CHCHCHCH]*": 1.3}, "most_limiting_step": "The face is still slowly filling with O, of which the doses remove less than they bring."}}, "RPBE": {"outcomes": {"50 to 100 °C": "no growth of NiSi, with solid SiO2 favoured", "125 to 225 °C": "no growth of NiSi, with solid Si3N4 favoured", "250 to 350 °C": "no growth of NiSi, with solid SiO2 favoured", "375 °C": "no growth of NiSi, with solid C favoured", "400 to 550 °C": "no growth of NiSi, with solid SiO2 favoured", "575 °C": "self-limited growth, with solid SiO2 favoured", "600 °C": "self-limited growth, off the film's composition, with solid C favoured", "625 to 650 °C": "self-limited growth, with solid C favoured"}, "°C": [100, 150, 200, 250, 300, 350, 400], "Ni in a cycle": [0.0052, 0, 0, 0, 0, 0, 0.028], "Si in a cycle": [0, 0, 0, 0, 0.013, 0.023, 0.037], "Ni from the precursor alone, with no sink for its carbon": [0, 0.011, 0, 0.011, 0.0073, 0.0072, 0], "Ni from the precursor alone, if its residues can form solids, and its carbon graphite, with no barrier": [0, 0.011, 0, 0.011, 0.0073, 0.0072, 0], "still_changing_in_the_last_cycle": "125, 400 to 525 and 575 °C", "C left in broken ligands by its first dose": [0.011, 0.55, 8.1, 14, 14, 15, 14], "at_400_°C_where_the_cycles_give_no_growth": {"left_on_each_nm2": {"O*": 6.0, "Si*": 2.5, "Ni*": 2.4, "cyclo[CCCHCHCH]*": 0.95}, "most_limiting_step": "None was confirmed. Making SiH3N(CH3)2* → SiH2N(CH3)2* + H* ten times faster both ways raises the growth a few cycles later from 0.027 to 0.17, the most of 2 tried that pile up no residue, but that gain fades. Over the last 20 of 200 more cycles the mean growth is 0.0013 with that haste, and 0.002 without. No other step was followed so long."}}, "rev-vdW-DF2, if every adsorbate crowds every other": {"50 to 250 °C": "no growth of NiSi, with solid Si3N4 favoured", "275 to 300 °C": "no growth of NiSi, with solid SiO2 favoured", "325 to 400 °C": "no growth of NiSi, with solid C favoured", "425 to 450 °C": "no growth of NiSi, with solid SiO2 favoured", "475 °C": "self-limited growth, off the film's composition, with solid C favoured", "500 °C": "self-limited growth, off the film's composition, with solid SiC favoured", "525 °C": "self-limited growth, off the film's composition", "550 °C": "unlimited growth, off the film's composition, with solid C favoured; the precursor by itself deposits more if its residues can form Ni3C (which is unstable to its elements at 300 °C, and so stands for an impure film)", "575 to 625 °C": "self-limited growth, with solid SiO2 favoured; a dose converts or removes nearly all of the main solid within reach, so the amounts may depend on that assumed depth", "650 °C": "self-limited growth; a dose converts or removes nearly all of the main solid within reach, so the amounts may depend on that assumed depth"}}, "one_simulated_cycle": {"about": "The mean of the last 47 of the 100 cycles, which swing, of rev-vdW-DF2's simulation at 650 °C, on each nm². Only the largest amounts are given.", "doses": [{"dose": "NiCp(NO)", "gases_given_off_less_taken_up": {"NiCp(NO)(g)": -0.23, "CO(g)": 0.23, "C2H2(g)": 0.17, "HCN(g)": 0.11, "H2(g)": 0.11, "N2(g)": 0.061, "CpH(g)": 0.0058}, "left_after_its_purge": {"Si*": 11, "cyclo[CCCHCHCH]*": 3.6, "C2*": 0.63, "cyclo[CH(Si)CHCHCHCH]*": 0.4}, "change_in_solids": {"NiSi2(s)": 0.21, "NiSi(s)": 0.021}}, {"dose": "SiH3N(CH3)2", "gases_given_off_less_taken_up": {"H2(g)": 0.93, "SiH3N(CH3)2(g)": -0.47, "CH3NCH2(g)": 0.47, "C2H2(g)": 0.18, "CpH(g)": 0.021}, "left_after_its_purge": {"Si*": 12, "cyclo[CCCHCHCH]*": 3.6, "C2*": 0.64, "cyclo[CH(Si)CHCHCHCH]*": 0.3}, "change_in_solids": {"NiSi2(s)": 0.023, "NiSi(s)": -0.02}}]}, "simulated_window_up_to_400_°C": {"rev-vdW-DF2": "none", "r²SCAN+rVV10": "none", "optB88-vdW": "none", "RPBE": "none", "agreement": "No functional has one.", "rev-vdW-DF2, if every adsorbate crowds every other": "none"}}